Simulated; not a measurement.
{"formula": "YFeGe3", "space_group": "I4mm", "property": "magnetic ordering temperature, exchange couplings and magnons", "method": {"name": "r²SCAN linear response, with a classical Monte Carlo", "program": "The DFT code and UppASD 6.0.2"}, "notes": ["The spins are turned slightly, with all the electrons free to relax, and the energy is mapped on E = −Σ J e·e over pairs of unit vectors, so a positive J favours parallel spins.", "The model leaves out anisotropy, which can hold a collinear order against a small gain.", "The Curie–Weiss temperature is much rougher than an ordering temperature, and can have the wrong sign where couplings compete.", "A coupling's neighbours are the number of such pairs that an atom of its first site has, on average.", "The remaining notes are on the crystal's structure and ground state.", "r²SCAN puts the magnetic metals Cr, Fe and Co too low in energy beside many of their compounds, so one that has been made can seem unstable, most of all where that element is among its competing phases."], "caution": "Some of these results are doubtful; see the notes after them.", "values": {"curie_temperature_K": null, "mean_field_temperature_K": null, "curie_weiss_temperature_K": 104, "model_keeps_the_order": false, "magnon_bandwidth_meV": null, "mean_spins_with_what_they_induce_μB": {"Fe": 0.65}, "chief_couplings": [{"pair": "Fe–Fe", "distance_Å": 4.24, "neighbours": 4, "J_meV": -1.92}, {"pair": "Fe–Fe", "distance_Å": 5.77, "neighbours": 8, "J_meV": 4.96}, {"pair": "Fe–Fe", "distance_Å": 6.0, "neighbours": 4, "J_meV": 0.74}, {"pair": "Fe–Fe", "distance_Å": 8.32, "neighbours": 16, "J_meV": -0.72}, {"pair": "Fe–Fe", "distance_Å": 9.85, "neighbours": 2, "J_meV": 0.66}, {"pair": "Fe–Fe", "distance_Å": 10.26, "neighbours": 8, "J_meV": 1.38}, {"pair": "Fe–Fe", "distance_Å": 11.89, "neighbours": 16, "J_meV": -0.36}]}, "structure": {"cell": {"a": 4.244, "c": 9.851}, "sites": [["Y", "2a", 0, 0, 0], ["Fe", "2a", 0, 0, 0.331], ["Ge", "2a", 0, 0, 0.5568], ["Ge", "4b", 0, 0.5, 0.2399]], "relaxed_in": "r²SCAN", "starting_structure": "a calculated one from the Alexandria database"}, "ground_state": {"method": "r²SCAN", "program": "dft", "energy_above_hull_meV_per_atom": 97, "magnetic_order": "ferromagnetic", "kind_of_order_is_decided_in_this_method": false}, "notes_on_the_results": {"notes": ["In this calculation it is a metal. The moment on Y (0.10 μB) counts as induced, and not as a spin. Induced moments are by Hirshfeld's partitioning.", "All of one atom's couplings add up to: Fe +26.9 meV. The model fades them out between 12 and 24 Å, and each sum is of the faded ones, though the chief couplings are given whole.", "Cooled in UppASD, the model ends in a spiral with a period of about 23 Å, 3.7 meV per spin below this order. That gain is 21.7% of the cooled state's energy. In that state the Fe–Fe pairs at 10.26 Å that are parallel in this order have a mean cosine of +0.09, and the Fe–Fe pairs at 11.89 Å that are parallel in this order have a mean cosine of −0.46.", "In a classical Monte Carlo (UppASD) the cooled state orders at 90 K, against 130 K in mean field. Since that state isn't the collinear order that was calculated, neither of its temperatures is given as a value. Couplings from small turns may not hold so far from the calculated order, so they suggest only that turning some spins would lower it. Moments this small change their size as they turn, which the model leaves out, so the temperatures may be wrong by a factor of two or more.", "The response is on a k-mesh of 1,024 points, with a smearing of 0.1 eV.", "A metal's distant couplings converge slowly. In our test on 142 metals of up to 16 atoms, by the force theorem, a k-mesh 1.5 times as fine, with the couplings faded out by 36 Å, changed the mean-field temperature by a median 1%. It changed those stiffnesses and magnon speeds that we would give as values by a median 3%, and one in ten by over 14%, and it reversed the order's stability against small turns in 9 of the metals.", "The remaining notes are on the crystal's structure and ground state.", "Another structure of this formula, one built by analogy with a form of YNiGe₃, in space group Cmmm, lies 35 meV per atom below the crystal.", "The magnetic order is undecided, since the lowest states are too close to rank with confidence. DFT often gives a metal weak moments that the real one lacks, so this one's may not be real."]}, "run_times": {"this_property": ["r²SCAN single point (5 atoms, 200 k-points, spin-polarised, light settings): 9 s on 4 vCPUs (AMD EPYC).", "r²SCAN single point with exchange couplings (5 atoms, 1,024 k-points, spin-polarised): 8.6 min on 4 vCPUs (Intel Xeon).", "UppASD, classical Heisenberg Monte Carlo temperature scan with the model's ground state (1 spin and 330 couplings per cell, supercells of some thousands of spins): 5.7 min on 2 vCPUs (AMD EPYC).", "Together these used 46 vCPU-minutes."]}}